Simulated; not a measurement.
{"formula": "AgScP2S6", "space_group": "P-31c", "property": "spin–orbit splittings at the band edges", "method": {"name": "r²SCAN with spin–orbit coupling", "program": "dft", "known_error": "In our tests on 11 semiconductors with no atom heavier than tellurium, r²SCAN's split-off energies were typically 5% under the measured ones (in Carrier and Wei, arXiv:cond-mat/0403409), while its gaps are usually too narrow, and its spin splittings have had only one test against measurement (Sakano et al., arXiv:1205.3005)."}, "notes": ["The bands, and so the gap, were made self-consistent with spin–orbit coupling, with no atom moved.", "The crystal has an inversion, which with time reversal keeps every level twofold, so no band's spins are split.", "Coordinates of k are in the reciprocal axes of the conventional cell.", "The remaining notes are on the crystal's structure and ground state.", "r²SCAN+rVV10 puts Cu's and Ag's filled d levels too high, so such a compound's gap is typically 0.6 to 1.1 eV too narrow, and can close."], "structure": {"cell": {"a": 6.163, "c": 12.914}, "sites": [["Ag", "2c", "1/3", "2/3", 0.25], ["Sc", "2a", 0, 0, 0.25], ["P", "4f", "1/3", "2/3", 0.6644], ["S", "12i", 0.0303, 0.3383, 0.621]], "relaxed_in": "r²SCAN+rVV10", "starting_structure": "a measured one from the Crystallography Open Database"}, "values": {"r²SCAN_gap_without_the_coupling_eV": 2.16, "r²SCAN_gap_with_the_coupling_eV": 2.15, "valence_top_at": "near k = (0.23, 0.23, 0.16)", "conduction_bottom_at": "near k = (0.39, 0.22, 0.21)", "valence_spin_splitting_meV": 0, "valence_spin_splitting_coefficient_α_eV_Å": 0, "conduction_spin_splitting_meV": 0, "conduction_spin_splitting_coefficient_α_eV_Å": 0}, "ground_state": {"method": "r²SCAN+rVV10", "program": "dft", "energy_above_hull_meV_per_atom": 0, "magnetic_order": "none"}, "notes_on_the_results": {"notes": ["Without the coupling, neither edge is a threefold level that lies clear of the other bands, so no split-off energy is given."]}, "run_times": {"this_property": ["r²SCAN single point, 2 runs (20 atoms): 4 s (32 k-points) and 8 s (108 k-points) on 4 vCPUs (AMD EPYC).", "r²SCAN single point with band energies, 3 runs (20 atoms, 32 k-points): from 4 s (bands at 26 k-points) to 12 s (bands at 39 k-points) on 16 vCPUs (AMD EPYC), summing to 23 s.", "r²SCAN+SOC single point with band energies (20 atoms, 32 k-points, with a search for the band edges): 10 min on 16 vCPUs (AMD EPYC).", "Together these used 2.8 vCPU-hours."]}}